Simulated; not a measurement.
{"formula": "Ba4AsPO", "space_group": "Cmcm", "property": "Seebeck coefficient against doping and temperature", "of": {"carriers": "holes"}, "method": {"name": "Boltzmann equation at a constant relaxation time, on HSE06's bands with spin–orbit coupling, as our own script fitted them to its levels and r²SCAN's", "program": "The DFT code and BoltzTraP2 26.3.1", "known_error": "In our tests on 16 doped crystals with gaps under 1 eV in r²SCAN, it missed 66 measured coefficients by 20 μV/K in the median, and nine in ten by under 70. Our checks add no k-points between the lines that a note describes, so a value can occasionally be off by several times what they show, above all where many bands cross near an edge, as in a supercell."}, "notes": ["Each mass is that of one parabolic band with as many holes and the same conductivity or Seebeck coefficient.", "The values without an axis are for grains of all orientations side by side.", "While one sign of carrier conducts, the coefficient depends on how the relaxation time changes with energy, and not on its length. The second set of values has scattering in proportion to the density of states, which in doped crystals missed measurements by more, nearly always falling short, and sometimes had the wrong sign.", "Doping only moves the Fermi level in the static crystal's bands, which is crude at 10²¹ per cm³. Phonon drag and polarons are left out, and whether the crystal can be so doped or so heated isn't calculated."], "caution": "The crystal's structure or ground state is in some doubt; see the notes after the results.", "values": {"net_doping_per_cm3": [1e+18, 1e+19, 1e+20, 1e+21], "seebeck_coefficient_microvolt_per_K": {"300 K": [411, 224, 106, 52], "600 K": [567, 373, 208, 102], "900 K": [664, 472, 286, 139]}, "seebeck_coefficient_with_scattering_by_density_of_states_microvolt_per_K": {"300 K": [343, 156, 20, -33], "600 K": [454, 259, 84, -19], "900 K": [525, 342, 154, 15]}, "seebeck_coefficient_by_axis_microvolt_per_K": {"a": {"300 K": [412, 225, 106, 53], "600 K": [567, 373, 208, 99], "900 K": [663, 471, 284, 135]}, "b": {"300 K": [410, 222, 93, 66], "600 K": [568, 374, 214, 123], "900 K": [677, 488, 304, 162]}, "c": {"300 K": [409, 223, 109, 47], "600 K": [566, 372, 207, 99], "900 K": [664, 471, 285, 139]}}, "conductivity_over_relaxation_time_1e18_per_ohm_m_s": {"300 K": [0.064, 0.61, 4.9, 22], "600 K": [0.042, 0.41, 3.5, 20], "900 K": [0.027, 0.27, 2.5, 17]}, "conductivity_over_relaxation_time_by_axis_1e18_per_ohm_m_s": {"a": {"300 K": [0.087, 0.84, 6.9, 31], "600 K": [0.059, 0.57, 4.9, 28], "900 K": [0.038, 0.38, 3.5, 24]}, "b": {"300 K": [0.016, 0.15, 1.1, 5.8], "600 K": [0.01, 0.1, 0.85, 5.2], "900 K": [0.007, 0.069, 0.64, 4.8]}, "c": {"300 K": [0.087, 0.84, 6.8, 30], "600 K": [0.058, 0.57, 4.8, 26], "900 K": [0.037, 0.37, 3.4, 23]}}, "undoped_seebeck_coefficient_microvolt_per_K": {"600 K": -342, "900 K": -329}, "undoped_seebeck_coefficient_with_scattering_by_density_of_states_microvolt_per_K": {"600 K": -728, "900 K": -587}, "undoped_seebeck_coefficient_by_axis_microvolt_per_K": {"a": {"600 K": -310, "900 K": -313}, "b": {"600 K": -572, "900 K": -441}, "c": {"600 K": -314, "900 K": -316}}, "undoped_conductivity_over_relaxation_time_1e18_per_ohm_m_s": {"600 K": 3.4e-05, "900 K": 0.0032}, "undoped_conductivity_over_relaxation_time_by_axis_1e18_per_ohm_m_s": {"a": {"600 K": 4.5e-05, "900 K": 0.0043}, "b": {"600 K": 1.2e-05, "900 K": 0.0011}, "c": {"600 K": 4.5e-05, "900 K": 0.0042}}, "undoped_carriers_of_each_sign_per_cm3": {"600 K": 270000000000000.0, "900 K": 3.1e+16}, "fermi_level_below_the_valence_band_top_eV": {"300 K": [-0.06, 0.01, 0.12, 0.25], "600 K": [-0.2, -0.07, 0.06, 0.23], "900 K": [-0.38, -0.21, -0.02, 0.2]}, "conductivity_mass_in_electron_masses": {"300 K": [0.44, 0.46, 0.57, 1.3], "600 K": [0.67, 0.68, 0.8, 1.4], "900 K": [1.0, 1.0, 1.1, 1.6]}, "seebeck_mass_in_electron_masses": {"300 K": [0.52, 0.55, 0.84, 1.7], "600 K": [0.88, 0.91, 1.1, 1.8], "900 K": [1.3, 1.3, 1.4, 1.8]}, "highest_power_factor_over_relaxation_time_1e10_W_per_m_K2_s": {"300 K": 7.6, "600 K": 21, "900 K": 34}, "doping_at_that_power_factor_per_cm3": {"300 K": 4e+20, "600 K": 6e+20, "900 K": 9e+20}, "seebeck_coefficient_at_that_power_factor_microvolt_per_K": {"300 K": 78, "600 K": 122, "900 K": 148}, "with_a_coefficient_of_at_least_100_microvolt_per_K": {"highest_power_factor_over_relaxation_time_1e10_W_per_m_K2_s": {"300 K": 6.1}, "doping_at_that_power_factor_per_cm3": {"300 K": 1e+20}, "seebeck_coefficient_at_that_power_factor_microvolt_per_K": {"300 K": 101}}, "gap_of_these_bands_eV": 1.19}, "structure": {"cell": {"a": 7.232, "b": 17.072, "c": 7.236}, "sites": [["Ba", "4c", 0, 0.0708, 0.25], ["Ba", "4c", 0, 0.4232, 0.25], ["Ba", "8d", 0.25, 0.25, 0], ["As", "4c", 0, 0.6135, 0.25], ["P", "4c", 0, 0.8847, 0.25], ["O", "4c", 0, 0.2551, 0.25]], "relaxed_in": "r²SCAN+rVV10", "starting_structure": "a calculated one from the Alexandria database"}, "ground_state": {"method": "r²SCAN+rVV10", "program": "dft", "energy_above_hull_meV_per_atom": 8, "magnetic_order": "none"}, "notes_on_the_results": {"notes": ["The bands are r²SCAN's, corrected by a fit to HSE06's own levels at 36 k-points. Near the edges the fit misses a point that is left out of it by about 6 meV, on average.", "The bands have a gap of 1.19 eV, against a gap of 0.91 eV in r²SCAN with spin–orbit coupling.", "Within 0.3 eV of their top, the valence bands have maxima at the zone-boundary point k = (0, 1, 0) (one valley), at the zone-boundary point k = (0, 1, 0) (one valley, 0.14 eV lower), at a point near k = (0.22, 0.98, 0.23) (4 valleys, 0.20 eV lower) and at a point near k = (0.18, 0.98, 0.13) (4 valleys, 0.30 eV lower). Here k is in the reciprocal axes of the conventional cell. Valleys with a barrier of under 15 meV between them count as one. Where two bands cross, the interpolation can make the crossing look like a valley.", "The sums count the calculated bands' states within 1.2 eV of the band edges, with BoltzTraP2's limit on the Fermi function's argument (fd._FD_XMAX) set to 60. For the second set, our script finds the mean squared velocity at each energy in bins of 0.005 meV, on up to eight randomly shifted k-meshes.", "BoltzTraP2 interpolated the bands from 293 k-points that symmetry leaves distinct, and misses further points near the edges by about 3 meV. The crystal's lattice planes lie up to 8.5 Å apart, so each k-point near a band edge was put on a line of 12 across the zone, at right angles to those planes. As a check, the sums were repeated with lines of half as many, and with a Fourier series that is smoother from one line to the next, each time with other random shifts. That changes the given tables of Seebeck coefficients and conductivities by 4% or less, with a coefficient's size taken as at least 86 μV/K and at most 500.", "At 900 K and light doping, the undoped crystal's own electrons and holes shrink the second set's values. Those values then hang on the gap.", "The undoped values hang on the gap, and the coefficient above all on the assumption that electrons and holes have the same relaxation time. At 600 and 900 K they hold only for a perfect crystal, since a real one's defects can outnumber so few carriers. At 300 K so few carriers cross the gap that they aren't given.", "The highest power factor is sought among the dopings of 10¹⁷ to 10²¹ per cm³ that give the coefficient the carriers' own sign, and leave the Fermi level within 0.5 eV of the gap. At 300 K its coefficient is under 100 μV/K in size, so the carriers' own conduction of heat would leave a poor thermoelectric.", "The remaining notes are on the crystal's structure and ground state.", "At its size, the gap in r²SCAN+rVV10 is typically 20 to 40% too narrow, by our tests, and can be under half the real one."]}, "run_times": {"this_property": ["r²SCAN single point, 2 runs (14 atoms): 14 s (24 k-points) and 21 s (90 k-points) on 4 vCPUs (AMD EPYC).", "r²SCAN single point with band energies (14 atoms, 24 k-points, bands at 48 k-points): 12 s on 16 vCPUs (AMD EPYC).", "r²SCAN single point with band energies (14 atoms, 24 k-points, bands at 4 k-points): 13 s on 4 vCPUs (AMD EPYC).", "r²SCAN+SOC single point with band energies, 6 runs (14 atoms, 24 k-points): from 14 s (bands at 6 k-points) to 82 s (bands at 82 k-points) on 16 vCPUs, summing to 3.0 min.", "Gaussian-process model of a hybrid's correction to the bands, 3 runs: 1 s each on 4 vCPUs (AMD EPYC), summing to 3 s.", "HSE06+SOC single point with band energies, 3 runs (14 atoms, 15 k-points, light settings): from 64 s (bands at 9 k-points) to 2.5 min (bands at 12 k-points) on 32 vCPUs, summing to 4.7 min.", "r²SCAN+SOC single point with band energies, 2 runs (14 atoms, 24 k-points, bands at 94 k-points): 77 s to 3.3 min each on 16 vCPUs (Intel Xeon).", "BoltzTraP2, band interpolation and Boltzmann transport, 3 runs (14 atoms, 16 bands): from 10 s to 15 s (both of those: 293 irreducible k-points) on 4 vCPUs (AMD EPYC), summing to 35 s.", "BoltzTraP2, band interpolation and search for valleys (14 atoms, 16 bands, 111 irreducible k-points): 3 s on 4 vCPUs (AMD EPYC).", "Together these used 4.7 vCPU-hours."]}}